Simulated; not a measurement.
{"formula": "PdAg12Au3", "space_group": "P4/mmm", "property": "relaxed structure and formation energy", "method": {"name": "r²SCAN", "program": "dft", "known_error": "On alloys and other crystals with few anions or none in our tests, it missed measured formation enthalpies by 0.05 eV per atom and volumes by 1.5% on average. Its competing phases and elements may have used any of our builds. Put on one zero, their energies agreed within 0.13 meV per atom in nine of ten, but about one magnetic run in fifty ended in another state."}, "notes": ["A learned potential took the relaxation's first steps, and DFT finished it. No distortion of lower symmetry was looked for, except any that an order of spins or orbitals brings, so the crystal may be unstable against one.", "The values with spin–orbit coupling rest on a further run, with no atom moved. All the others leave it out.", "The hull is built from a list of measured and predicted phases of these elements, in the same method. Most of those were relaxed by a learned potential and then loosely by DFT, which in a few left the potential's cell as it was.", "In our tests the cohesive energies of 22 transition metals missed by 0.4 eV per atom on average, and a compound carries its elements' errors in proportion.", "The states at the Fermi level are averaged over about 0.1 eV.", "A label such as Ag1 counts that element's sites, in the structure's order.", "The formation energy is relative to fcc Pd (ferromagnetic in r²SCAN, unlike the real metal; the moments lower that metal by about 10 meV per Pd atom), fcc Ag and fcc Au.", "Our list of phases has no other structure of this formula, so none was compared."], "structure": {"cell": {"a": 4.095, "c": 16.343}, "sites": [["Pd", "1a", 0, 0, 0], ["Ag", "1c", 0.5, 0.5, 0], ["Ag", "1d", 0.5, 0.5, 0.5], ["Ag", "2h", 0.5, 0.5, 0.2478], ["Ag", "4i", 0, 0.5, 0.1217], ["Ag", "4i", 0, 0.5, 0.3739], ["Au", "1b", 0, 0, 0.5], ["Au", "2g", 0, 0, 0.2476]], "relaxed_in": "r²SCAN", "before_relaxation": {"source": "a calculated one from the Alexandria database", "space_group": "P4/mmm", "cell": {"a": 4.114, "c": 16.735}, "sites": [["Pd", "1a", 0, 0, 0], ["Ag", "1c", 0.5, 0.5, 0], ["Ag", "1d", 0.5, 0.5, 0.5], ["Ag", "2h", 0.5, 0.5, 0.2477], ["Ag", "4i", 0, 0.5, 0.1215], ["Ag", "4i", 0, 0.5, 0.3737], ["Au", "1b", 0, 0, 0.5], ["Au", "2g", 0, 0, 0.2475]]}}, "values": {"formation_energy_eV_per_atom": -0.063, "energy_above_hull_meV_per_atom": 2, "cohesive_energy_eV_per_atom": 3.11, "band_gap_eV": 0.0, "states_at_fermi_level_per_eV_per_atom": 0.25, "unenhanced_sommerfeld_coefficient_mJ_per_K2_per_mol_of_atoms": 0.58, "density_g_per_cm3": 12.07, "volume_Å3_per_atom": 17.13, "magnetic_order": "none", "formation_energy_with_spin_orbit_eV_per_atom": -0.062, "band_gap_with_spin_orbit_eV": 0.0, "states_at_fermi_level_with_spin_orbit_per_eV_per_atom": 0.25, "dimensions_of_bonding": 3, "is_polar": false, "nearest_neighbours_Å": {"Ag–Ag": 2.86, "Pd–Ag": 2.86, "Ag–Au": 2.9}, "neighbours": {"Pd": "12 Ag (8 at 2.86 and 4 at 2.90 Å) [cuboctahedron]", "Ag1": "8 Ag at 2.86 Å and 4 Pd at 2.90 Å [cuboctahedron]", "Ag2, Ag3 and Ag5": "4 Au at 2.90 to 2.91 Å and 8 Ag at 2.90 to 2.91 Å [cuboctahedron]", "Ag4": "2 Pd at 2.86 Å, 8 Ag (2 at 2.86 and 6 at 2.90 Å) and 2 Au at 2.90 Å [cuboctahedron]", "Au1 and Au2": "12 Ag at 2.90 to 2.91 Å [cuboctahedron]"}, "lowest_mixture_of_other_formulas": [{"formula": "PdAg9Au2", "space_group": "P4/mmm", "share_of_atoms": 0.75, "formation_energy_eV_per_atom": -0.066, "structure_is_from": "Alexandria"}, {"formula": "Ag3Au", "space_group": "Pm-3m", "share_of_atoms": 0.25, "formation_energy_eV_per_atom": -0.059, "structure_is_from": "the Materials Project"}], "energy_above_that_mixture_meV_per_atom": 2}, "notes_on_the_results": {"notes": ["The relaxed crystal is itself among the listed phases, one from Alexandria.", "No lower state came from starting with parallel spins."]}, "run_times": {"relaxation_and_ground_state": ["The learned potential PET-MAD, first guess at the structure, which DFT may not use (16 atoms): 16 s on 4 vCPUs (Intel Xeon).", "r²SCAN single point, 4 runs (16 atoms): from 31 s (32 k-points, spin-polarised) to 54 s (144 k-points, spin-polarised, light settings) on 4 vCPUs (Intel Xeon), summing to 2.7 min.", "r²SCAN single point (16 atoms, 768 k-points): 14 s on 16 vCPUs (AMD EPYC).", "r²SCAN relaxation, 2 runs (16 atoms): 23 s (243 k-points, 6 steps) and 40 s (768 k-points, 5 steps) on 16 vCPUs (Intel Xeon).", "r²SCAN single point with band energies (16 atoms, 196 k-points, bands at 103 k-points): 31 s on 16 vCPUs (Intel Xeon).", "r²SCAN single point with density of states (16 atoms, 98 k-points, 784-point k-mesh for the density of states): 9 s on 16 vCPUs (AMD EPYC).", "r²SCAN+SOC single point with density of states (16 atoms, 98 k-points, 784-point k-mesh for the density of states): 37 s on 16 vCPUs (AMD EPYC).", "Together these used 53 vCPU-minutes."]}}